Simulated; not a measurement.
{"formula": "LiIO3", "space_group": "Pna2_1", "property": "relaxed structure and formation energy", "method": {"name": "r²SCAN", "program": "our DFT code", "known_error": "On oxides and halides in our tests, it missed measured formation enthalpies by 0.07 eV per atom and volumes by 1% on average. Its competing phases and elements may have used any of our builds. Put on one zero, their energies agreed within 0.13 meV per atom in nine of ten, but about one magnetic run in fifty ended in another state."}, "notes": ["A learned potential took the relaxation's first steps, and DFT finished it. No distortion of lower symmetry was looked for, except any that an order of spins or orbitals brings, so the crystal may be unstable against one.", "The values with spin–orbit coupling rest on a further run, with no atom moved. All the others leave it out. In our tests on six compounds, our DFT code and VASP differed by 0.01 eV per atom on average in the coupling's effect on the formation energy.", "The hull is built from a list of measured and predicted phases of these elements, in the same method. Most of those were relaxed by a learned potential and then loosely by DFT, which in a few left the potential's cell as it was.", "A label such as O1 counts that element's sites, in the structure's order.", "The formation energy is relative to bcc Li, solid I₂ and O₂ molecules.", "The gap in r²SCAN is typically 20 to 30% too narrow, by our tests."], "values": {"formation_energy_eV_per_atom": -0.997, "energy_above_hull_meV_per_atom": 0, "cohesive_energy_eV_per_atom": 3.27, "band_gap_eV": 4.26, "gap_is_direct": false, "least_direct_gap_eV": 4.3, "density_g_per_cm3": 4.24, "volume_Å3_per_atom": 14.25, "magnetic_order": "none", "formation_energy_with_spin_orbit_eV_per_atom": -0.985, "band_gap_with_spin_orbit_eV": 4.22, "least_direct_gap_with_spin_orbit_eV": 4.22, "dimensions_of_bonding": 3, "is_polar": true, "nearest_neighbours_Å": {"I–O": 1.8, "Li–O": 1.96}, "neighbours": {"Li": "5 O at 1.96 to 2.10 Å [LiO₅ square pyramid]", "I": "3 O (1 at 1.80 and 2 at 1.81 Å) [IO₃ trigonal pyramid]", "O1": "1 I at 1.81 Å and 1 Li at 1.96 Å", "O2": "1 I at 1.81 Å and 2 Li at 2.07 and 2.10 Å", "O3": "1 I at 1.80 Å and 2 Li at 2.02 Å"}, "shortest_distances_of_other_pairs_Å": {"Li–Li": 2.8}, "lowest_mixture_of_other_formulas": [{"formula": "LiI3O8", "space_group": "P-4", "share_of_atoms": 0.635, "formation_energy_eV_per_atom": -0.533, "structure_is_by_analogy": true}, {"formula": "Li5IO6", "space_group": "P3_112", "share_of_atoms": 0.353, "formation_energy_eV_per_atom": -1.684, "structure_is_from": "the Materials Project"}, {"formula": "I2", "share_of_atoms": 0.012}], "energy_above_that_mixture_meV_per_atom": -64}, "measured": ["Measured on LiIO3 (P63): band gap 4.37 eV (room-temperature experimental gap).", "Measured on LiIO3 (P63): band gap 4.0 eV (298 K).", "Measured on LiIO3 (α, hexagonal, P63): density 4.5 g/cm³ (293 K).", "Measured on LiIO3 (P63): density 4.49 g/cm³.", "Measured on LiIO3 (hexagonal, P63): density 4.487 g/cm³.", "Measured on LiIO3 (P63): formation enthalpy -120.31 kcal/mol (298 K).", "Measured on LiIO3 (P63): formation enthalpy -1.0434 eV/atom (298 K).", "Measured: volume 14.56 Å³/atom (diffraction)."], "structure": {"cell": {"a": 9.383, "b": 5.813, "c": 5.224}, "sites": [["Li", "4a", 0.0182, 0.0813, 0], ["I", "4a", 0.1808, 0.5727, 0.0411], ["O", "4a", 0.0763, 0.3515, 0.1978], ["O", "4a", 0.1225, 0.8249, 0.2139], ["O", "4a", 0.1522, 0.0274, 0.7043]], "relaxed_in": "r²SCAN", "before_relaxation": {"source": "a calculated one from the Materials Project", "space_group": "Pna2_1", "cell": {"a": 9.334, "b": 5.803, "c": 5.181}, "sites": [["Li", "4a", 0.0187, 0.0842, 0], ["I", "4a", 0.1817, 0.5751, 0.0393], ["O", "4a", 0.0765, 0.3544, 0.1978], ["O", "4a", 0.1243, 0.8269, 0.2158], ["O", "4a", 0.1511, 0.0285, 0.7048]]}}, "notes_on_the_results": {"notes": ["Through its 5 O, Li shares edges with 2 Li, and corners with 5 I. Through its 3 O, I shares corners with 5 Li.", "Another structure of this formula, a measured one (COD 2310421) in space group P6_3, lies 1 meV per atom below the crystal, which counts as a tie, and its volume is about 6% smaller.", "No moments survive from a start with parallel spins.", "The band gap is indirect, from a point near k = (0.28, 0, 0) to Γ. At their nearest, the two edges' k-points lie 0.19 Å⁻¹ apart. The least direct gap lies at a point near k = (0.22, 0, 0). Here k is in the reciprocal axes of the conventional cell."]}, "run_times": {"relaxation_and_ground_state": ["Our DFT code, r²SCAN single point, 3 runs (20 atoms): from 14 s (24 k-points) to 32 s (144 k-points) on 4 vCPUs (AMD EPYC), summing to 72 s.", "Our DFT code, r²SCAN relaxation (20 atoms, 36 k-points, 7 steps): 10 s on 16 vCPUs (AMD EPYC).", "Our DFT code, r²SCAN single point with band energies (20 atoms, 36 k-points, bands at 73 k-points): 15 s on 16 vCPUs (AMD EPYC).", "Our DFT code, r²SCAN single point with band energies, 2 runs (20 atoms, 36 k-points): 16 s (bands at 7 k-points) and 40 s (bands at 25 k-points) on 4 vCPUs.", "Our DFT code, r²SCAN+SOC single point with band energies (20 atoms, 24 k-points, bands at 16 k-points): 20 s on 16 vCPUs (AMD EPYC).", "Together these used 21 vCPU-minutes."]}}